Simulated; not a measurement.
{"material": "amorphous CaZrO₃ on Ge", "family": "amorphous insulators on silicon, germanium and other cubic channels", "design": {"channel": "Ge", "host": "Ca", "guest": "Zr", "share": 0.5, "nitrogen": 0}, "what": "one periodic stack of amorphous CaZrO₃ and Ge(001), with two interfaces", "formula": "Ca25Zr25Ge88O91", "method": "A stack is periodic, with two abrupt interfaces on Ge(001), and has no native oxide, interlayer, hydrogen or fixed charge. The insulator has just enough extra anions to take the electrons of the faces' cut bonds. The insulator was melted and quenched between the faces by the learned potential PET-MAD, with every mass set to 25 u, under restraints that keep the channel whole, its back bonds free of anions, the anions apart and the film unpolarised. Then r²SCAN relaxed it for up to about eight steps at one k-point, with the channel's inner planes held, and lined up the two sides by the potentials at their atoms. The insulator's edges are medians over 6 cells of the glass alone, which PET-MAD quenched and r²SCAN relaxed. They are from PBE0 with 1/ε∞ of exact exchange, in one snapshot of PET-MAD's zero-point and 300 K vibrations. The channel's edges are HSE06's at r²SCAN's lattice, with the valence edge raised as spin–orbit coupling raises r²SCAN's. The code is our DFT code, but for the channel's lattice and spin–orbit shift and the glass's ε∞, which are VASP's.", "check_against_measurements": {"summary": "This method failed its check, against internal photoemission from one group on 12 channels and photoemission from seven groups on silicon. Between channels, a change in the insulator's conduction edge over the channel's valence edge was 0.68 eV off (root mean square), where 0.5 was allowed and predicting no change gives 0.70. A change of insulator was 0.69 eV off for electrons, against 0.64, and 0.87 for holes, against 0.92. Without silica, both were about twice as far off as predicting no change. Against internal photoemission, the conduction edges of insulators other than silica lay 0.5 eV too low on silicon, on average, and 0.5 eV too high on germanium. Barriers for holes were 0.7 eV too high on average, and Al₂O₃'s and HfO₂'s on silicon 0.9 to 2.3 eV too high. Nine of the alloy channels weren't compared, SiGe among them. The channel's gap, which the barrier for electrons subtracts, is unchecked, as are the density, the permittivity and the bonds.", "properties": {}}, "caveats": ["The potential feels no long-range field, and it sets where the ions near the interface end up, and so the interface's dipole. Melting eight pairs again in r²SCAN moved their mean barriers by up to 0.7 eV, and the standard errors leave that out.", "A stack has a gap if r²SCAN gives it over 0.3 eV at its one k-point. The others are averaged in, and the mean is unsound if they are the majority.", "By our own rule, a cell is partly crystallised if its cations' strongest Bragg peak is over half a perfect crystal's. Glassy ones have 0.15 to 0.4 of it, and some lie between.", "The hybrid's gaps of these glasses can miss those of real films by about 2 eV either way. Silica's is 9.9 eV against a measured 8.9 (Afanas'ev and Stesmans, 2000)."], "this_stack": {"electron_barrier_ev": 2.874, "hole_barrier_ev": 2.359, "r2scan_gap_at_one_k_point_ev": 0.874}, "mean_of_all_stacks": {"electron_barrier_ev": 2.58, "hole_barrier_ev": 2.653, "percent_with_a_gap": 100.0}, "partly_crystallised": false, "strongest_bragg_peak_of_the_cations": 0.262, "mean_atom_of_the_channel_faces": {"bonds_to_insulator_anions": 2.0, "bonds_to_insulator_cations": 0.0, "bonds_along_the_face": 0.0, "share_with_under_four_bonds": 0.0}, "largest_force_left_ev_angstrom": 0.058, "quench_ps": 13.8, "structure_from_learned_potential": {"lattice_angstrom": [[11.361, 0.0, 0.0], [0.0, 11.361, 0.0], [0.0, 0.0, 33.288]], "sites_fractional": [["Ge", 0.0295, 0.0381, 0.4309], ["Ge", 0.2579, 0.2283, 0.4246], ["Ge", 0.9994, 0.4531, 0.4312], ["Ge", 0.2572, 0.7711, 0.4286], ["Ge", 0.4753, 0.9713, 0.4364], ["Ge", 0.755, 0.2809, 0.4263], ["Ge", 0.534, 0.5386, 0.4242], ["Ge", 0.7677, 0.7269, 0.4218], ["Ge", 0.1362, 0.3635, 0.3837], ["Ge", 0.3854, 0.107, 0.3845], ["Ge", 0.1254, 0.888, 0.3859], ["Ge", 0.3739, 0.6355, 0.3857], ["Ge", 0.6256, 0.386, 0.3811], ["Ge", 0.8744, 0.1317, 0.3882], ["Ge", 0.6312, 0.8758, 0.3905], ["Ge", 0.8992, 0.6051, 0.3835], ["Ge", 0.9998, 0.249, 0.342], ["Ge", 0.2513, 0.9996, 0.3407], ["Ge", 0.005, 0.7529, 0.3432], ["Ge", 0.2533, 0.5018, 0.3431], ["Ge", 0.5001, 0.2487, 0.3428], ["Ge", 0.7514, 0.0021, 0.3449], ["Ge", 0.5041, 0.7561, 0.3433], ["Ge", 0.7567, 0.5035, 0.3399], ["Ge", 0.125, 0.125, 0.2986], ["Ge", 0.375, 0.375, 0.2986], ["Ge", 0.125, 0.625, 0.2986], ["Ge", 0.375, 0.875, 0.2986], ["Ge", 0.625, 0.125, 0.2986], ["Ge", 0.875, 0.375, 0.2986], ["Ge", 0.625, 0.625, 0.2986], ["Ge", 0.875, 0.875, 0.2986], ["Ge", 0.0, 0.0, 0.256], ["Ge", 0.25, 0.25, 0.256], ["Ge", 0.0, 0.5, 0.256], ["Ge", 0.25, 0.75, 0.256], ["Ge", 0.5, 0.0, 0.256], ["Ge", 0.75, 0.25, 0.256], ["Ge", 0.5, 0.5, 0.256], ["Ge", 0.75, 0.75, 0.256], ["Ge", 0.125, 0.375, 0.2133], ["Ge", 0.375, 0.125, 0.2133], ["Ge", 0.125, 0.875, 0.2133], ["Ge", 0.375, 0.625, 0.2133], ["Ge", 0.625, 0.375, 0.2133], ["Ge", 0.875, 0.125, 0.2133], ["Ge", 0.625, 0.875, 0.2133], ["Ge", 0.875, 0.625, 0.2133], ["Ge", 0.0, 0.25, 0.1706], ["Ge", 0.25, 0.0, 0.1706], ["Ge", 0.0, 0.75, 0.1706], ["Ge", 0.25, 0.5, 0.1706], ["Ge", 0.5, 0.25, 0.1706], ["Ge", 0.75, 0.0, 0.1706], ["Ge", 0.5, 0.75, 0.1706], ["Ge", 0.75, 0.5, 0.1706], ["Ge", 0.125, 0.125, 0.128], ["Ge", 0.375, 0.375, 0.128], ["Ge", 0.125, 0.625, 0.128], ["Ge", 0.375, 0.875, 0.128], ["Ge", 0.625, 0.125, 0.128], ["Ge", 0.875, 0.375, 0.128], ["Ge", 0.625, 0.625, 0.128], ["Ge", 0.875, 0.875, 0.128], ["Ge", 0.992, 0.0069, 0.0835], ["Ge", 0.2528, 0.2489, 0.0835], ["Ge", 0.9996, 0.4972, 0.0826], ["Ge", 0.2505, 0.7511, 0.0843], ["Ge", 0.4991, 0.9946, 0.0863], ["Ge", 0.752, 0.2514, 0.0814], ["Ge", 0.4955, 0.5018, 0.0839], ["Ge", 0.7557, 0.7483, 0.0852], ["Ge", 0.1306, 0.3756, 0.0386], ["Ge", 0.368, 0.1061, 0.0428], ["Ge", 0.1166, 0.8758, 0.0452], ["Ge", 0.3721, 0.6253, 0.0398], ["Ge", 0.6188, 0.378, 0.0405], ["Ge", 0.8773, 0.1305, 0.0337], ["Ge", 0.6272, 0.8717, 0.0446], ["Ge", 0.8726, 0.6243, 0.0397], ["Ge", 0.0395, 0.2355, 0.9906], ["Ge", 0.2226, 0.9986, 0.9977], ["Ge", 0.0126, 0.7437, 0.9998], ["Ge", 0.2266, 0.5273, 0.9939], ["Ge", 0.5051, 0.2238, 0.0047], ["Ge", 0.7149, 0.0155, 0.9981], ["Ge", 0.5222, 0.7344, 0.0006], ["Ge", 0.7258, 0.5214, 0.9972], ["Zr", 0.8251, 0.8931, 0.505], ["Zr", 0.4598, 0.7083, 0.8296], ["O", 0.6262, 0.1422, 0.9817], ["O", 0.8896, 0.0231, 0.8973], ["Ca", 0.7569, 0.6633, 0.8372], ["Zr", 0.6676, 0.5966, 0.5132], ["O", 0.7046, 0.404, 0.7938], ["O", 0.0016, 0.0855, 0.5996], ["O", 0.7907, 0.5697, 0.6672], ["Zr", 0.7748, 0.2781, 0.7544], ["O", 0.5574, 0.3049, 0.9004], ["O", 0.6602, 0.627, 0.4464], ["O", 0.0874, 0.6937, 0.7971], ["O", 0.4697, 0.2816, 0.8182], ["O", 0.0764, 0.2375, 0.6535], ["O", 0.8265, 0.5965, 0.5332], ["Zr", 0.6383, 0.3323, 0.8443], ["Ca", 0.3876, 0.6298, 0.6698], ["Zr", 0.2117, 0.6037, 0.7589], ["O", 0.9812, 0.9809, 0.4764], ["O", 0.9346, 0.952, 0.6636], ["O", 0.7134, 0.8809, 0.7138], ["O", 0.4633, 0.958, 0.683], ["Zr", 0.339, 0.4133, 0.8241], ["Ca", 0.4287, 0.2751, 0.745], ["O", 0.8692, 0.3736, 0.4457], ["Ca", 0.0329, 0.4087, 0.8043], ["Zr", 0.8442, 0.8645, 0.912], ["O", 0.913, 0.7625, 0.8682], ["O", 0.3416, 0.2901, 0.4643], ["O", 0.4032, 0.2501, 0.9653], ["O", 0.2978, 0.2152, 0.7006], ["O", 0.3117, 0.3341, 0.8818], ["Zr", 0.6019, 0.1715, 0.6093], ["Zr", 0.4009, 0.9438, 0.6289], ["O", 0.61, 0.6172, 0.9759], ["O", 0.7675, 0.1783, 0.5857], ["O", 0.1223, 0.1066, 0.9756], ["O", 0.5985, 0.981, 0.5915], ["O", 0.6005, 0.6829, 0.7966], ["O", 0.293, 0.0392, 0.7958], ["Zr", 0.1749, 0.52, 0.5959], ["Ca", 0.5193, 0.5211, 0.9106], ["Zr", 0.5904, 0.807, 0.5777], ["Zr", 0.4137, 0.2013, 0.9082], ["O", 0.0741, 0.2843, 0.861], ["O", 0.4736, 0.7732, 0.6272], ["O", 0.2781, 0.1012, 0.8839], ["O", 0.4973, 0.5018, 0.4737], ["Ca", 0.114, 0.9901, 0.9062], ["O", 0.8617, 0.7653, 0.462], ["O", 0.1939, 0.7271, 0.4734], ["Ca", 0.1931, 0.3179, 0.5148], ["Zr", 0.2032, 0.1506, 0.8312], ["O", 0.3835, 0.8475, 0.4504], ["O", 0.2431, 0.9194, 0.9537], ["Zr", 0.0539, 0.6547, 0.856], ["Zr", 0.0762, 0.0489, 0.6574], ["O", 0.3759, 0.3824, 0.5404], ["O", 0.468, 0.5204, 0.8434], ["O", 0.07, 0.4772, 0.4766], ["Zr", 0.4144, 0.0661, 0.5404], ["O", 0.1879, 0.627, 0.5503], ["O", 0.1354, 0.6568, 0.9816], ["O", 0.9539, 0.816, 0.9574], ["O", 0.7586, 0.1067, 0.7412], ["O", 0.5218, 0.0568, 0.9006], ["Ca", 0.828, 0.969, 0.608], ["Ca", 0.1952, 0.8681, 0.8149], ["O", 0.6705, 0.2636, 0.4707], ["O", 0.6096, 0.3433, 0.7232], ["O", 0.7126, 0.9495, 0.9497], ["O", 0.8102, 0.2994, 0.8813], ["Ca", 0.0301, 0.6517, 0.5054], ["O", 0.1237, 0.3558, 0.5796], ["O", 0.2462, 0.6805, 0.7103], ["Ca", 0.8576, 0.5957, 0.6028], ["O", 0.0317, 0.5319, 0.9056], ["O", 0.3591, 0.4843, 0.7666], ["O", 0.2229, 0.2913, 0.7924], ["O", 0.5651, 0.5602, 0.69], ["O", 0.5534, 0.1999, 0.5425], ["O", 0.1852, 0.505, 0.8445], ["O", 0.1611, 0.7865, 0.8777], ["Ca", 0.282, 0.2637, 0.6373], ["O", 0.7304, 0.767, 0.6091], ["O", 0.0461, 0.5779, 0.6274], ["Zr", 0.8547, 0.4585, 0.8965], ["Ca", 0.3111, 0.0276, 0.725], ["Zr", 0.9695, 0.2677, 0.5985], ["Ca", 0.0607, 0.0456, 0.5364], ["Ca", 0.6734, 0.7281, 0.6743], ["O", 0.4695, 0.821, 0.9612], ["O", 0.9124, 0.5334, 0.841], ["O", 0.7638, 0.0573, 0.5079], ["O", 0.6765, 0.798, 0.5212], ["O", 0.2546, 0.1224, 0.5343], ["O", 0.9271, 0.8834, 0.55], ["O", 0.3225, 0.7227, 0.7947], ["O", 0.0751, 0.0352, 0.836], ["Zr", 0.4949, 0.3366, 0.502], ["Ca", 0.9709, 0.4832, 0.6824], ["O", 0.4785, 0.0409, 0.483], ["O", 0.9385, 0.2397, 0.5351], ["O", 0.095, 0.4728, 0.7403], ["O", 0.4169, 0.1199, 0.6061], ["O", 0.0884, 0.0564, 0.7181], ["Zr", 0.6193, 0.0263, 0.711], ["Ca", 0.5642, 0.5206, 0.76], ["O", 0.9322, 0.2551, 0.7807], ["O", 0.1388, 0.1456, 0.4491], ["O", 0.0475, 0.3145, 0.9454], ["O", 0.6961, 0.5108, 0.8774], ["Ca", 0.4922, 0.4715, 0.5858], ["Ca", 0.3387, 0.7263, 0.5229], ["Zr", 0.147, 0.3966, 0.9009], ["O", 0.324, 0.4867, 0.6265], ["O", 0.4832, 0.8823, 0.8454], ["Ca", 0.8961, 0.9694, 0.7276], ["O", 0.7987, 0.469, 0.9552], ["O", 0.3964, 0.8969, 0.5599], ["O", 0.6324, 0.4265, 0.5326], ["O", 0.8695, 0.3898, 0.6201], ["Ca", 0.2741, 0.7342, 0.9307], ["O", 0.8335, 0.3578, 0.7057], ["O", 0.2741, 0.5043, 0.9439], ["Ca", 0.9095, 0.1577, 0.8431], ["Zr", 0.7638, 0.217, 0.5262], ["Zr", 0.6852, 0.4244, 0.6744], ["O", 0.6865, 0.1672, 0.8344], ["Ca", 0.705, 0.1415, 0.9113], ["O", 0.6878, 0.8048, 0.888], ["Ca", 0.1186, 0.2573, 0.729], ["Zr", 0.5351, 0.8719, 0.9042], ["O", 0.4474, 0.708, 0.8936], ["O", 0.5902, 0.3459, 0.6277], ["Ca", 0.5032, 0.0656, 0.8173], ["O", 0.501, 0.0876, 0.7505], ["O", 0.6611, 0.1116, 0.6602], ["O", 0.5279, 0.6453, 0.5508], ["O", 0.2341, 0.9699, 0.6447]]}, "structure_after_r2scan": {"lattice_angstrom": [[11.361, 0.0, 0.0], [0.0, 11.361, 0.0], [0.0, 0.0, 33.288]], "sites_fractional": [["Ge", 0.0249, 0.0363, 0.4304], ["Ge", 0.2525, 0.2261, 0.4243], ["Ge", 0.9955, 0.454, 0.4293], ["Ge", 0.2554, 0.77, 0.427], ["Ge", 0.4701, 0.9707, 0.4359], ["Ge", 0.7507, 0.2843, 0.4254], ["Ge", 0.5285, 0.5394, 0.4231], ["Ge", 0.7635, 0.7257, 0.4216], ["Ge", 0.1346, 0.3629, 0.3833], ["Ge", 0.3821, 0.1064, 0.3844], ["Ge", 0.1235, 0.8886, 0.3856], ["Ge", 0.3714, 0.6355, 0.3844], ["Ge", 0.6217, 0.3871, 0.3806], ["Ge", 0.8704, 0.1322, 0.3888], ["Ge", 0.6305, 0.8768, 0.3912], ["Ge", 0.8956, 0.6072, 0.3831], ["Ge", 0.9979, 0.2478, 0.3418], ["Ge", 0.2499, 0.9991, 0.34], ["Ge", 0.004, 0.7528, 0.3424], ["Ge", 0.2518, 0.5003, 0.3421], ["Ge", 0.4983, 0.2476, 0.3422], ["Ge", 0.7504, 0.0017, 0.3443], ["Ge", 0.5038, 0.7568, 0.3429], ["Ge", 0.7553, 0.5029, 0.3394], ["Ge", 0.125, 0.125, 0.2986], ["Ge", 0.375, 0.375, 0.2986], ["Ge", 0.125, 0.625, 0.2986], ["Ge", 0.375, 0.875, 0.2986], ["Ge", 0.625, 0.125, 0.2986], ["Ge", 0.875, 0.375, 0.2986], ["Ge", 0.625, 0.625, 0.2986], ["Ge", 0.875, 0.875, 0.2986], ["Ge", 0.0, 0.0, 0.256], ["Ge", 0.25, 0.25, 0.256], ["Ge", 0.0, 0.5, 0.256], ["Ge", 0.25, 0.75, 0.256], ["Ge", 0.5, 0.0, 0.256], ["Ge", 0.75, 0.25, 0.256], ["Ge", 0.5, 0.5, 0.256], ["Ge", 0.75, 0.75, 0.256], ["Ge", 0.125, 0.375, 0.2133], ["Ge", 0.375, 0.125, 0.2133], ["Ge", 0.125, 0.875, 0.2133], ["Ge", 0.375, 0.625, 0.2133], ["Ge", 0.625, 0.375, 0.2133], ["Ge", 0.875, 0.125, 0.2133], ["Ge", 0.625, 0.875, 0.2133], ["Ge", 0.875, 0.625, 0.2133], ["Ge", 0.0, 0.25, 0.1706], ["Ge", 0.25, 0.0, 0.1706], ["Ge", 0.0, 0.75, 0.1706], ["Ge", 0.25, 0.5, 0.1706], ["Ge", 0.5, 0.25, 0.1706], ["Ge", 0.75, 0.0, 0.1706], ["Ge", 0.5, 0.75, 0.1706], ["Ge", 0.75, 0.5, 0.1706], ["Ge", 0.125, 0.125, 0.128], ["Ge", 0.375, 0.375, 0.128], ["Ge", 0.125, 0.625, 0.128], ["Ge", 0.375, 0.875, 0.128], ["Ge", 0.625, 0.125, 0.128], ["Ge", 0.875, 0.375, 0.128], ["Ge", 0.625, 0.625, 0.128], ["Ge", 0.875, 0.875, 0.128], ["Ge", 0.9918, 0.0074, 0.0842], ["Ge", 0.2526, 0.2491, 0.0843], ["Ge", 0.9988, 0.4978, 0.0834], ["Ge", 0.2498, 0.7511, 0.0852], ["Ge", 0.4982, 0.9952, 0.0868], ["Ge", 0.751, 0.2516, 0.0819], ["Ge", 0.4961, 0.5012, 0.0844], ["Ge", 0.7553, 0.7492, 0.0858], ["Ge", 0.1294, 0.3756, 0.0399], ["Ge", 0.3671, 0.1069, 0.0434], ["Ge", 0.117, 0.8763, 0.0462], ["Ge", 0.3715, 0.626, 0.0406], ["Ge", 0.6184, 0.3778, 0.0405], ["Ge", 0.876, 0.1303, 0.0342], ["Ge", 0.6255, 0.8718, 0.0454], ["Ge", 0.8723, 0.6252, 0.0403], ["Ge", 0.0392, 0.2357, 0.9925], ["Ge", 0.222, 0.9986, 0.9987], ["Ge", 0.0127, 0.7445, 0.0009], ["Ge", 0.2254, 0.5272, 0.9957], ["Ge", 0.5039, 0.2235, 0.0055], ["Ge", 0.7135, 0.0157, 0.9997], ["Ge", 0.5201, 0.7358, 0.0016], ["Ge", 0.7245, 0.5228, 0.9984], ["Zr", 0.815, 0.8955, 0.5039], ["Zr", 0.4601, 0.7043, 0.8303], ["O", 0.6248, 0.141, 0.9834], ["O", 0.8879, 0.02, 0.8972], ["Ca", 0.7564, 0.66, 0.8377], ["Zr", 0.6557, 0.6022, 0.5125], ["O", 0.6957, 0.4019, 0.7936], ["O", 0.9861, 0.0966, 0.5998], ["O", 0.7877, 0.5785, 0.6684], ["Zr", 0.7722, 0.2841, 0.7531], ["O", 0.5558, 0.3045, 0.9014], ["O", 0.6538, 0.6269, 0.4454], ["O", 0.0882, 0.6922, 0.7988], ["O", 0.4648, 0.2776, 0.8204], ["O", 0.068, 0.2465, 0.6523], ["O", 0.8126, 0.6004, 0.5335], ["Zr", 0.6354, 0.3304, 0.845], ["Ca", 0.3806, 0.6314, 0.6682], ["Zr", 0.2127, 0.6033, 0.7603], ["O", 0.976, 0.978, 0.4757], ["O", 0.9269, 0.9584, 0.6631], ["O", 0.7047, 0.8876, 0.7131], ["O", 0.4557, 0.9677, 0.6812], ["Zr", 0.337, 0.4114, 0.8256], ["Ca", 0.4268, 0.2802, 0.7447], ["O", 0.8655, 0.3762, 0.4441], ["Ca", 0.0319, 0.4072, 0.8055], ["Zr", 0.8426, 0.8626, 0.9129], ["O", 0.9109, 0.7583, 0.8698], ["O", 0.3324, 0.2902, 0.4644], ["O", 0.4031, 0.2466, 0.9658], ["O", 0.2924, 0.2241, 0.701], ["O", 0.3091, 0.3337, 0.8835], ["Zr", 0.5889, 0.1778, 0.6082], ["Zr", 0.3918, 0.9502, 0.6274], ["O", 0.6078, 0.6183, 0.9779], ["O", 0.7529, 0.1768, 0.5838], ["O", 0.1222, 0.1075, 0.978], ["O", 0.5818, 0.9833, 0.592], ["O", 0.6002, 0.6787, 0.797], ["O", 0.2898, 0.0393, 0.7957], ["Zr", 0.1608, 0.5258, 0.595], ["Ca", 0.5192, 0.5188, 0.9117], ["Zr", 0.5788, 0.8107, 0.5771], ["Zr", 0.4123, 0.1997, 0.9085], ["O", 0.0706, 0.2823, 0.8626], ["O", 0.4593, 0.7779, 0.6258], ["O", 0.2756, 0.0999, 0.8842], ["O", 0.4863, 0.5057, 0.4723], ["Ca", 0.1113, 0.9869, 0.9065], ["O", 0.8542, 0.7614, 0.463], ["O", 0.1893, 0.7254, 0.4713], ["Ca", 0.1826, 0.3254, 0.5137], ["Zr", 0.201, 0.1492, 0.8316], ["O", 0.3816, 0.8445, 0.449], ["O", 0.2409, 0.9193, 0.9548], ["Zr", 0.0533, 0.6525, 0.8573], ["Zr", 0.0668, 0.0578, 0.6564], ["O", 0.3647, 0.3858, 0.54], ["O", 0.4656, 0.5181, 0.845], ["O", 0.0639, 0.4783, 0.4752], ["Zr", 0.3985, 0.0726, 0.5391], ["O", 0.1744, 0.634, 0.5497], ["O", 0.1352, 0.6565, 0.9836], ["O", 0.9559, 0.8161, 0.9582], ["O", 0.7533, 0.1138, 0.7391], ["O", 0.5195, 0.0547, 0.9017], ["Ca", 0.8136, 0.977, 0.6089], ["Ca", 0.1968, 0.867, 0.8162], ["O", 0.6634, 0.2733, 0.4698], ["O", 0.61, 0.3458, 0.7206], ["O", 0.7155, 0.9496, 0.9518], ["O", 0.8075, 0.2969, 0.8824], ["Ca", 0.0229, 0.653, 0.5024], ["O", 0.1023, 0.3665, 0.5775], ["O", 0.2444, 0.6793, 0.7114], ["Ca", 0.8467, 0.6007, 0.6027], ["O", 0.0284, 0.5296, 0.9071], ["O", 0.3598, 0.4832, 0.7679], ["O", 0.2184, 0.2929, 0.7938], ["O", 0.56, 0.5615, 0.6867], ["O", 0.5435, 0.2028, 0.5405], ["O", 0.1833, 0.5032, 0.8464], ["O", 0.16, 0.7848, 0.8791], ["Ca", 0.2751, 0.2717, 0.6375], ["O", 0.7173, 0.7689, 0.6088], ["O", 0.0334, 0.5808, 0.6277], ["Zr", 0.8528, 0.4561, 0.8971], ["Ca", 0.3043, 0.0348, 0.7238], ["Zr", 0.953, 0.2758, 0.5986], ["Ca", 0.0424, 0.0568, 0.5359], ["Ca", 0.6662, 0.7318, 0.6741], ["O", 0.467, 0.8196, 0.9617], ["O", 0.9115, 0.5307, 0.8418], ["O", 0.754, 0.0598, 0.5026], ["O", 0.6655, 0.8018, 0.5204], ["O", 0.2386, 0.1284, 0.5336], ["O", 0.9088, 0.8953, 0.5508], ["O", 0.3222, 0.7203, 0.7962], ["O", 0.0738, 0.0337, 0.8369], ["Zr", 0.4846, 0.3423, 0.5016], ["Ca", 0.9675, 0.5034, 0.6865], ["O", 0.4639, 0.0432, 0.4819], ["O", 0.9237, 0.2429, 0.535], ["O", 0.0922, 0.4766, 0.7424], ["O", 0.4049, 0.1279, 0.6045], ["O", 0.0804, 0.065, 0.7169], ["Zr", 0.6125, 0.0335, 0.7095], ["Ca", 0.5638, 0.5231, 0.757], ["O", 0.9274, 0.2574, 0.7811], ["O", 0.1313, 0.1459, 0.448], ["O", 0.0442, 0.313, 0.9472], ["O", 0.6941, 0.5078, 0.8774], ["Ca", 0.4801, 0.4773, 0.5854], ["Ca", 0.3276, 0.7319, 0.5223], ["Zr", 0.1444, 0.3946, 0.9021], ["O", 0.309, 0.4885, 0.6257], ["O", 0.4806, 0.8796, 0.8456], ["Ca", 0.8894, 0.9758, 0.7268], ["O", 0.7934, 0.4715, 0.9555], ["O", 0.3813, 0.9046, 0.5587], ["O", 0.6168, 0.434, 0.5328], ["O", 0.8411, 0.391, 0.621], ["Ca", 0.2739, 0.7327, 0.9319], ["O", 0.8355, 0.368, 0.706], ["O", 0.2707, 0.5014, 0.9459], ["Ca", 0.907, 0.1568, 0.8433], ["Zr", 0.7504, 0.2159, 0.5245], ["Zr", 0.6876, 0.4265, 0.6714], ["O", 0.6821, 0.1644, 0.8362], ["Ca", 0.7032, 0.1394, 0.9116], ["O", 0.6859, 0.8048, 0.889], ["Ca", 0.1116, 0.2639, 0.7287], ["Zr", 0.5318, 0.8703, 0.9042], ["O", 0.4455, 0.7063, 0.8943], ["O", 0.5777, 0.3495, 0.6268], ["Ca", 0.5008, 0.0643, 0.8166], ["O", 0.4956, 0.0927, 0.7499], ["O", 0.6553, 0.1168, 0.6581], ["O", 0.5146, 0.6512, 0.55], ["O", 0.2258, 0.9817, 0.6445]]}, "definitions": "The barrier for holes is the channel's valence edge less the insulator's, and that for electrons is the insulator's conduction edge less the channel's. By our own rule, the glass's valence edge passes over one filled level for every 20 anions, which in oxides usually puts it 0.2 to 0.7 eV under the highest, and with nitrogen can put it further. Its conduction edge passes over up to as many empty levels that are spread over fewer than ten atoms.", "run_times": ["r²SCAN and HSE06 on the channel's crystal in our DFT code (8 atoms): 44 s on 16 vCPUs (Intel Xeon).", "melt, quench and vibrations of the glass with PET-MAD, 6 runs (105 atoms): 1,659 to 1,747 s each on 4 vCPUs (AMD EPYC).", "r²SCAN relaxation of the glass in our DFT code, 6 runs (105 atoms): 138 to 1,186 s each on 16 vCPUs (AMD EPYC, Intel Xeon).", "levels of the glass in our DFT code, once with HSE06 and twice with dielectric-dependent PBE0, 6 runs (105 atoms): 215 to 471 s each on 16 vCPUs (AMD EPYC, Intel Xeon).", "melt and quench of the insulator on the channel with PET-MAD, 10 runs (229 atoms): 800 to 1,301 s each on 16 vCPUs (AMD EPYC, Intel Xeon).", "r²SCAN relaxation of the stack in our DFT code, 10 runs (229 atoms): 224 to 701 s each on 16 vCPUs (AMD EPYC, Intel Xeon)."]}